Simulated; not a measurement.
{"formula": "Tl2CrO4", "space_group": "C2/m", "property": "lattice thermal conductivity", "of": {"temperature_K": 600}, "method": {"name": "the phonons' Boltzmann equation with three-phonon, four-phonon and isotope scattering, and wave-like tunnelling between branches, on forces from r²SCAN", "program": "The DFT code, phono3py 4.13 and FourPhonon 1.3, with our own scripts for the force constants", "known_error": "In our tests near 300 K, some in PBEsol, crystals that were too anharmonic for this method or had imaginary modes came out at 0.3 to 4 times the measured value."}, "notes": ["An element's sites are numbered in the order in which the structure lists them.", "Wavevectors q are in the reciprocal axes of the conventional cell.", "The vibrations are calculated without spin–orbit coupling, which can shift them with such heavy atoms.", "The remaining notes are on the crystal's structure and ground state.", "The gap in r²SCAN is typically 20 to 30% too narrow, by our tests."], "caution": "Some of these results are doubtful; see the notes after them.", "structure": {"cell": {"a": 12.757, "b": 5.795, "c": 14.706, "beta": 113.42}, "sites": [["Tl", "4i", 0.0058, 0, 0.1331], ["Tl", "4i", 0.1225, 0, 0.6323], ["Tl", "4i", 0.3174, 0, 0.8875], ["Tl", "4i", 0.4228, 0, 0.6133], ["Cr", "4i", 0.2235, 0, 0.3615], ["Cr", "4i", 0.3604, 0, 0.1419], ["O", "4i", 0.1723, 0, 0.4475], ["O", "4i", 0.2264, 0, 0.0641], ["O", "4i", 0.3637, 0, 0.4136], ["O", "4i", 0.4432, 0, 0.0796], ["O", "8j", 0.1106, 0.2647, 0.7889], ["O", "8j", 0.1782, 0.2328, 0.2915]], "relaxed_in": "r²SCAN", "starting_structure": "a measured one from the Crystallography Open Database"}, "values": {"conductivity_W_per_m_K": null}, "ground_state": {"method": "r²SCAN", "program": "dft", "energy_above_hull_meV_per_atom": 0, "magnetic_order": "none"}, "notes_on_the_results": {"notes": ["The conductivity isn't settled, since at 600 K the calculated widths of its phonons are on average 50.4% of their frequencies, counting none as over 100%, and we trust this perturbation theory only up to 8%. Without four-phonon scattering, whose calculated rates are unsure once they are so high, the mean width would be 17.7%. The fitted force constants give no imaginary phonon.", "The solution itself came to 0.56 W/(m K), as a mean over directions. That and the figures below may be far off, and count as no values. In our tests, crystals that were too anharmonic mostly came out at 0.4 to 0.9 times their measured conductivities, but CuI at 4 times. The force constants were fitted to the forces in 70 randomly displaced supercells, with Born charges found by perturbation theory with r²SCAN.", "By direction, the solution came to 0.57 W/(m K) along a, 0.55 along b and 0.54 along c, and its principal values are 0.54, 0.55 and 0.60. The lowest lies 14° from c.", "The heat capacity is 2.15 MJ/(m³ K). In displacements as large as classical thermal motion's, the cubic forces are 21% of the harmonic ones. The strongest bonds set that figure, which says little of a loosely held atom. Over all the modes, most of which carry little heat, the phonons' widths are on average 50.4% of their frequencies, and would be 17.7% without four-phonon scattering. Four-phonon collisions make 62% of the scattering of those that carry the heat.", "Half of the heat is carried by phonons below 27 cm⁻¹, and nine tenths below 374, in a spectrum that reaches 935 and whose widest gap runs from 397 to 852. Half is carried by free paths of over 0.21 nm, in modes that hold 2.8% of the heat capacity. Half is carried by phonons that are faster than 0.75 km/s, and half by those that live longer than 0.39 ps. These medians follow whichever modes still carry the heat, so more scattering can raise them.", "By frequency, in steps of 100 cm⁻¹ from zero, the shares of the heat are 77, 6, 0, 11, 0, 0, 0, 0 and 3%, with 2% above 900. By branch, counted from the lowest at each wavevector, the first 6 carry 12, 19, 4, 6, 7 and 1%, and the other 78 together 49%.", "These are the 8 modes with the largest shares of the heat on this mesh of 162 wavevectors, each with its number of equivalent wavevectors, its frequency, speed and lifetime, and their joint share: branch 2 at q = (1/3, 0, −1/3), ×2, 11 cm⁻¹, 1.2 km/s, 2.5 ps, 3.2%; branch 5 at q = (1/3, 0, −1/3), ×2, 22 cm⁻¹, 1.9 km/s, 1.0 ps, 3.0%; branch 2 at q = (0, 1/9, 0), ×2, 8 cm⁻¹, 1.3 km/s, 3.4 ps, 2.9%; branch 1 at q = (0, 0, 1/3), ×2, 7 cm⁻¹, 0.81 km/s, 5.0 ps, 2.6%; branch 2 at q = (1/3, 1/9, 0), ×4, 14 cm⁻¹, 1.2 km/s, 1.5 ps, 2.5%; branch 2 at q = (1/3, 0, 0), ×2, 11 cm⁻¹, 1.3 km/s, 1.9 ps, 2.5%; branch 2 at q = (0, 0, 1/3), ×2, 9 cm⁻¹, 0.75 km/s, 4.6 ps, 2.1%; branch 1 at q = (0, 1/9, 0), ×2, 5 cm⁻¹, 0.85 km/s, 4.7 ps, 1.8%. The modes nearest Γ also stand for the longer waves that the mesh misses, so their shares, and those of the lowest frequencies, depend on the mesh. The four-phonon rates are sampled at random, so the lifetime and share of a mode that is scattered mostly that way can be far off.", "It would be 11% higher without four-phonon scattering, the same with one isotope of each element, and the same by relaxation times, which treat every collision as resisting the flow. Tunnelling between modes gives 95% of it, or 0.53 W/(m K), which is left out of the shares of the heat above. In grains of 100 nm, whose walls scatter every phonon, it is 0.56 W/(m K), or 100% as much. That includes 0.53 W/(m K) of tunnelling, which was calculated again with the walls' scattering added to the modes' widths. Of the heat in those grains, tunnelling aside, half is carried below 27 cm⁻¹ and nine tenths below 374, and the lowest three branches carry 36%. With tunnelling, the conductivity within such a grain is 0.57 W/(m K) along a, 0.55 along b and 0.54 along c. Tunnelling isn't calculated again for the mean values without four-phonon scattering and with one isotope of each element, but is held at 0.53 W/(m K).", "By the fitted force constants, the lowest optical mode at Γ is 11 cm⁻¹, moving the atoms mostly along a, with 84% of its kinetic energy on Tl (26% on Tl3 and 21% on Tl1); and the lowest mode of the waves that double the cell, at q = (0, 0, 1/2), is 9 cm⁻¹, moving the atoms mostly along b, with 82% of its kinetic energy on Tl (33% on Tl3 and 29% on Tl1) and 10% on O. Under 40 cm⁻¹ the fit can be off by tens of cm⁻¹, and can hide a weak instability. A mode can be low because its atoms are heavy, so these shares needn't show which atom is held most loosely.", "At 600 K its phonons are strongly damped. Heat then also shifts their frequencies, which is left out, and can change the value by a third or more. The widths and the four-phonon share may be too high, and the conductivity too low, since the crystal has stiff bonds, with phonons up to 935 cm⁻¹, and where such bonds swing, as in a molecular ion, this method can overstate four-phonon scattering.", "A separate calculation of its harmonic spectrum, by frozen waves, found no imaginary mode at its own wavevectors."]}, "run_times": {"this_property": ["Drawing of randomly displaced supercells: 2 s on 4 vCPUs (Intel Xeon).", "r²SCAN single point, 74 runs: from 8 s (84 atoms, 2 k-points) to 65 s (140 atoms, 6 k-points) on 16 vCPUs (Intel Xeon), summing to 36 min.", "r²SCAN DFPT permittivity and Born charges with their ground state (28 atoms, 36 k-points, further k-points of its own for the field's response): 35 s on 16 vCPUs (Intel Xeon).", "phono3py and FourPhonon, phonon Boltzmann transport with three-phonon scattering and randomly sampled four-phonon processes, after a fit of force constants to given forces (28 atoms, 162 three-phonon q-points): 6.6 min on 16 vCPUs (Intel Xeon).", "Together these used 12 vCPU-hours."]}}